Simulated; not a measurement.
{"formula": "Sc3PdC", "space_group": "Imma", "property": "electric field gradients and quadrupole couplings", "method": {"name": "r²SCAN", "program": "our DFT code", "known_error": "In our tests on 74 crystals, none a known magnet or with a U, 83 quadrupole couplings lay typically 10% from the measured ones, but small ones can be far off, and in four salts with nearly degenerate d orbitals Fe's Mössbauer splittings were mostly 1.6 to 3 times too large."}, "notes": ["The gradients are for atoms at rest. Vzz is the tensor's principal value of largest size. A coupling is the size of eQVzz/h, for the isotope's tabulated quadrupole moment Q (Stone, IAEA, INDC(NDS)-0833, 2021). A site's number counts its element's sites in the structure's order.", "The gradient at Pd is what is left of large parts that cancel. In our repeats of gradients over 0.3 × 10²¹ V/m² that passed our other checks, our DFT code's and VASP's sizes differed by over a quarter at 3 of 36 sites of Pd and 12 of 55 of Pt.", "The gradients are those of the magnetic state, whose order, uneven filling of the orbitals or slight distortion can give a site a gradient or an asymmetry that the structure's symmetry forbids. Where it makes a site's atoms differ, the largest is given. An NQR line leaves out the hyperfine field of that order, which would split it."], "caution": "Some of these results are doubtful; see the notes after them.", "structure": {"cell": {"a": 6.356, "b": 8.818, "c": 6.278}, "sites": [["Sc", "4e", 0, 0.25, 0.0863], ["Sc", "8g", 0.25, 0.5446, 0.25], ["Pd", "4e", 0, 0.25, 0.5086], ["C", "4a", 0, 0, 0]], "relaxed_in": "r²SCAN", "starting_structure": "a calculated one from the Alexandria database"}, "values": {"sites": {"Sc1": {"Vzz_1e21_V_per_m2": -9.13, "asymmetry": 0.08, "Vzz_axis": "along b", "isotope": "45Sc", "quadrupole_coupling_size_MHz": 48.6, "highest_NQR_line_MHz": 10.4}, "Sc2": {"Vzz_1e21_V_per_m2": -9.71, "asymmetry": 0.01, "Vzz_axis": "towards a neighbouring C", "isotope": "45Sc", "quadrupole_coupling_size_MHz": 51.7, "highest_NQR_line_MHz": 11.1}, "Pd": {"Vzz_1e21_V_per_m2": 6.11, "asymmetry": 0.95, "isotope": "105Pd", "quadrupole_coupling_size_MHz": 97.6, "highest_NQR_line_MHz": 26.0}, "C": {"Vzz_1e21_V_per_m2": 0.09, "asymmetry": 0.8}}}, "ground_state": {"method": "r²SCAN", "program": "our DFT code", "energy_above_hull_meV_per_atom": 27, "magnetic_order": "ferromagnetic", "kind_of_order_is_decided_in_this_method": false}, "notes_on_the_results": {"notes": ["At Pd and C, a coarser mesh of k-points may change the gradient by up to a quarter, or by 0.04 × 10²¹ V/m² where it is small.", "Where the asymmetry is near 1, Vzz's sign and axis say little.", "The remaining notes are on the crystal's structure and ground state.", "The magnetic order is undecided, since a rougher run with opposed spins, which are slight within the atomic spheres, ended near or below parallel spins and wasn't followed up. DFT often gives a metal weak moments that the real one lacks, so this one's may not be real."]}, "run_times": {"this_property": ["Our DFT code, r²SCAN single point with electric field gradients, 2 runs (10 atoms, spin-polarised): 47 s (10×10×10 k-mesh) and 1.7 min (13×13×13 k-mesh) on 16 vCPUs (AMD EPYC)."]}}